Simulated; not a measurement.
{"material": "Sr(111) on N-ended Ta₂N(−12−11) (ε-Fe₂N structure)", "family": "metal films on conducting carbides and nitrides", "design": {"metal": "Sr(111)", "substrate": "Ta2N(-12-11):N"}, "interface": "Sr(111) on N-ended Ta₂N(−12−11) (ε-Fe₂N structure)", "metal_structure": "fcc", "model": "A clean film on a clean face, at 0 K. It is strained to a common cell with at least six of its atoms to a layer, and never to a smaller one or a multiple of that, even where the two lattices match, so it usually meets the face at many different sites. The work of adhesion is the work to part them, or twice the metal's surface energy if that is less. The contact angle follows from it by the Young–Dupré equation.", "method": "r²SCAN+rVV10 with PAW at 450 eV, in the DFT code. The learned potential PET-MAD searched for the face's reconstruction and the film's placing, and DFT relaxed the lowest that it found, with the ceramic's lower half held and the film's outer layers rigid. There is no dipole correction. Each material's crystal and surface energy, and an insulator's band edges, were calculated once beforehand, and aren't among this design's timed runs.", "check_against_measurements": {"summary": "The work of adhesion was compared with published wetting, mostly read at second hand (Samsonov 1980, Xiao 1996, Nicholas 1998, Frage 2002, and others). Nearly all is of liquid drops, whose works were divided by 0.78, the median ratio of the liquids' measured tensions to the calculated surface energies. Only six pairs on these crystals were scored, too few for a verdict. Changes between Ag, Cu, Co and Ni on TiN were 0.89 J/m² off, against 1.68 for predicting none. The one change of substrate was 2.7 J/m² off, against a single doubtful angle for Co on ZrN, so the least change is supported only for a change of metal. On TiN and TiC, Ag, Cu, Co and Sn came out 0.5 to 1.2 J/m² too high. Pairs that reacted in the laboratory or were disputed were left out, though some are allowed here, such as Co on TiC. The angle was not scored, and the height is unchecked. Those six are all on the rock salt structure. Two that were found later, Cu on Mo₂C and Ag on Ti₂SnC, were missed by 0.1 and 0.2 J/m². The second was calculated to wet fully, so its value is just twice silver's surface energy. The other structures are unchecked, as are films of Sb, Bi and compounds.", "properties": {"work of adhesion": {"bar": "missed, with an error in a change of 1.30 J/m² where at most 0.45 was allowed, on 4 independent changes where 8 were needed", "least_change_taken_as_resolved": "1.5 J/m²"}}}, "known_limit": "The work to part is the strained film's, while the metal's surface energy is the unstrained one. The contact angle, the cap on the work of adhesion and any interface energy therefore mix the two, and may be biased where the strain changes the film's area by over 5%, as it does in this cell. The size of that bias wasn't calculated.", "warnings": ["This face's ending names its highest atoms, or an ionic crystal's highest cation, which needn't make up its whole outer plane.", "To fit the cell, the film is strained by over 7% in one direction, far more than a thick film would hold. The work to part is that strained film's, while the metal's surface energy, which sets the contact angle and caps the work of adhesion, is the unstrained one."], "work_of_adhesion_J_per_m2": 0.86, "work_to_part_J_per_m2": 1.73, "work_to_part_before_sides_relax_J_per_m2": 1.98, "work_to_part_by_PET_MAD_J_per_m2": 1.6, "contact_angle_degrees": 0, "metal_surface_energy_J_per_m2": 0.43, "ceramic_surface_energy_mean_of_both_faces_J_per_m2": 2.78, "first_layer_above_highest_ceramic_atom_angstrom": 1.72, "first_layer_to_nearest_ceramic_atom": {"Sr–Ta": {"least_angstrom": 3.2, "mean_angstrom": 3.27}, "Sr–N": {"least_angstrom": 2.49, "mean_angstrom": 2.86}}, "in_the_top_angstrom_of_a_cell_of_the_bare_face": "3 N and 2 Ta", "area_angstrom2": 102.1, "film_principal_strains": [-0.0136, -0.0718], "angle_as_laid_between_film_shortest_in_plane_bond_and_face_shortest_repeat_degrees": 14.5, "k_mesh": [4, 2, 1], "crystals": ["Ta₂N is indexed in P-31m, with a = 5.279 Å, c = 4.921 Å, as DFT relaxed it. It started from the Materials Project's entry mp-1079438, which PET-MAD relaxed first."], "structure_relaxed_by_PET_MAD": {"cell_angstrom": [[7.217, 0.0, 0.0], [2.849, 14.149, 0.0], [0.0, 0.0, 31.806]], "elements": ["Ta", "Ta", "Ta", "Ta", "Ta", "Ta", "N", "N", "N", "N", "Ta", "Ta", "Ta", "Ta", "Ta", "Ta", "N", "N", "Ta", "Ta", "Ta", "Ta", "Ta", "Ta", "N", "N", "N", "N", "Ta", "Ta", "Ta", "Ta", "Ta", "Ta", "N", "N", "Ta", "Ta", "Ta", "Ta", "Ta", "Ta", "N", "N", "N", "N", "Ta", "Ta", "Ta", "Ta", "Ta", "Ta", "N", "N", "Ta", "Ta", "Ta", "Ta", "Ta", "Ta", "N", "N", "N", "N", "Ta", "Ta", "Ta", "Ta", "Ta", "Ta", "N", "N", "Sr", "Sr", "Sr", "Sr", "Sr", "Sr", "Sr", "Sr", "Sr", "Sr", "Sr", "Sr", "Sr", "Sr", "Sr", "Sr", "Sr", "Sr", "Sr", "Sr", "Sr", "Sr", "Sr", "Sr", "Sr", "Sr", "Sr", "Sr"], "positions_angstrom": [[1.958, 1.602, 5.676], [3.382, 8.676, 5.676], [7.266, 3.865, 5.649], [8.69, 10.94, 5.649], [5.224, 6.359, 5.649], [6.648, 13.434, 5.649], [7.007, 1.796, 5.5], [8.431, 8.871, 5.5], [3.145, 6.513, 5.501], [4.569, 13.588, 5.501], [2.906, 4.387, 5.88], [4.33, 11.462, 5.88], [4.875, 1.981, 5.88], [6.3, 9.056, 5.88], [8.278, 6.776, 5.95], [9.702, 13.851, 5.95], [6.759, 5.533, 6.813], [8.183, 12.608, 6.813], [5.252, 4.3, 7.81], [6.677, 11.374, 7.81], [7.16, 1.908, 7.843], [8.584, 8.983, 7.843], [3.284, 6.642, 7.844], [4.708, 13.716, 7.844], [3.113, 4.486, 7.971], [4.538, 11.561, 7.971], [5.013, 2.166, 7.97], [6.437, 9.24, 7.97], [4.836, 0.018, 8.198], [6.26, 7.093, 8.198], [0.973, 4.736, 8.197], [2.398, 11.811, 8.197], [2.894, 2.368, 8.208], [4.318, 9.442, 8.208], [1.424, 1.166, 9.18], [2.849, 8.241, 9.18], [8.602, 7.048, 10.219], [10.031, 14.117, 10.218], [3.301, 4.67, 10.126], [4.706, 11.708, 10.134], [5.224, 2.31, 10.123], [6.63, 9.382, 10.142], [5.038, 0.178, 10.375], [6.465, 7.25, 10.384], [1.175, 4.912, 10.389], [2.585, 11.975, 10.374], [0.972, 2.786, 10.508], [2.4, 9.843, 10.528], [2.92, 0.412, 10.498], [4.335, 7.479, 10.522], [6.254, 5.117, 10.571], [7.668, 12.188, 10.565], [4.742, 3.874, 11.48], [6.147, 10.936, 11.503], [3.196, 2.632, 12.293], [4.648, 9.672, 12.414], [5.18, 0.352, 12.54], [6.618, 7.356, 12.541], [1.388, 5.041, 12.555], [2.729, 12.128, 12.542], [1.134, 2.881, 12.785], [2.569, 9.967, 12.78], [3.029, 0.552, 12.782], [4.443, 7.588, 12.807], [4.235, 5.502, 12.729], [5.566, 12.603, 12.662], [6.236, 3.015, 12.713], [7.676, 10.151, 12.753], [0.9, 0.746, 12.818], [2.3, 7.848, 12.863], [8.058, 6.599, 13.875], [9.423, 13.647, 13.787], [10.119, 14.759, 15.895], [14.447, 12.645, 15.379], [10.546, 10.636, 15.447], [9.67, 19.02, 15.419], [13.586, 16.775, 15.439], [16.99, 22.714, 15.596], [13.086, 20.687, 15.709], [12.52, 14.519, 19.27], [9.006, 12.514, 19.314], [12.714, 10.502, 19.242], [12.181, 18.534, 19.227], [15.922, 16.584, 19.287], [12.035, 22.638, 19.288], [15.711, 20.615, 19.269], [14.658, 14.137, 22.804], [11.158, 12.116, 22.804], [7.658, 10.094, 22.804], [14.441, 18.18, 22.804], [10.941, 16.159, 22.804], [14.224, 22.223, 22.804], [10.724, 20.201, 22.804], [9.847, 14.137, 26.306], [13.564, 12.116, 26.306], [10.064, 10.095, 26.306], [9.63, 18.18, 26.306], [13.346, 16.159, 26.306], [16.629, 22.223, 26.306], [13.13, 20.201, 26.306]]}, "structure_relaxed_by_DFT": {"cell_angstrom": [[7.217, 0.0, 0.0], [2.849, 14.149, 0.0], [0.0, 0.0, 31.806]], "elements": ["Ta", "Ta", "Ta", "Ta", "Ta", "Ta", "N", "N", "N", "N", "Ta", "Ta", "Ta", "Ta", "Ta", "Ta", "N", "N", "Ta", "Ta", "Ta", "Ta", "Ta", "Ta", "N", "N", "N", "N", "Ta", "Ta", "Ta", "Ta", "Ta", "Ta", "N", "N", "Ta", "Ta", "Ta", "Ta", "Ta", "Ta", "N", "N", "N", "N", "Ta", "Ta", "Ta", "Ta", "Ta", "Ta", "N", "N", "Ta", "Ta", "Ta", "Ta", "Ta", "Ta", "N", "N", "N", "N", "Ta", "Ta", "Ta", "Ta", "Ta", "Ta", "N", "N", "Sr", "Sr", "Sr", "Sr", "Sr", "Sr", "Sr", "Sr", "Sr", "Sr", "Sr", "Sr", "Sr", "Sr", "Sr", "Sr", "Sr", "Sr", "Sr", "Sr", "Sr", "Sr", "Sr", "Sr", "Sr", "Sr", "Sr", "Sr"], "positions_angstrom": [[1.958, 1.602, 5.676], [3.382, 8.676, 5.676], [7.266, 3.865, 5.649], [8.69, 10.94, 5.649], [5.224, 6.359, 5.649], [6.648, 13.434, 5.649], [7.007, 1.796, 5.5], [8.431, 8.871, 5.5], [3.145, 6.513, 5.501], [4.569, 13.588, 5.501], [2.906, 4.387, 5.88], [4.33, 11.462, 5.88], [4.875, 1.981, 5.88], [6.3, 9.056, 5.88], [8.278, 6.776, 5.95], [9.702, 13.851, 5.95], [6.759, 5.533, 6.813], [8.183, 12.608, 6.813], [5.252, 4.3, 7.81], [6.677, 11.374, 7.81], [7.16, 1.908, 7.843], [8.584, 8.983, 7.843], [3.284, 6.642, 7.844], [4.708, 13.716, 7.844], [3.113, 4.486, 7.971], [4.538, 11.561, 7.971], [5.013, 2.166, 7.97], [6.437, 9.24, 7.97], [4.836, 0.018, 8.198], [6.26, 7.093, 8.198], [0.973, 4.736, 8.197], [2.398, 11.811, 8.197], [2.894, 2.368, 8.208], [4.318, 9.442, 8.208], [1.424, 1.166, 9.18], [2.849, 8.241, 9.18], [8.595, 7.046, 10.191], [10.015, 14.113, 10.195], [3.309, 4.679, 10.119], [4.718, 11.721, 10.138], [5.228, 2.32, 10.128], [6.649, 9.392, 10.146], [5.046, 0.17, 10.367], [6.477, 7.243, 10.363], [1.165, 4.918, 10.362], [2.579, 11.991, 10.362], [0.985, 2.788, 10.482], [2.42, 9.851, 10.516], [2.921, 0.431, 10.492], [4.345, 7.502, 10.497], [6.249, 5.119, 10.533], [7.665, 12.186, 10.531], [4.744, 3.882, 11.498], [6.162, 10.954, 11.525], [3.208, 2.664, 12.334], [4.69, 9.683, 12.413], [5.196, 0.353, 12.516], [6.643, 7.338, 12.51], [1.402, 5.061, 12.489], [2.748, 12.152, 12.505], [1.146, 2.947, 12.753], [2.61, 10.012, 12.744], [3.072, 0.587, 12.782], [4.494, 7.623, 12.767], [4.247, 5.554, 12.679], [5.58, 12.656, 12.634], [6.262, 3.017, 12.671], [7.717, 10.147, 12.719], [0.908, 0.773, 12.782], [2.323, 7.868, 12.826], [8.07, 6.59, 13.837], [9.39, 13.632, 13.774], [10.212, 14.677, 15.882], [14.421, 12.577, 15.455], [10.524, 10.611, 15.392], [9.807, 18.944, 15.449], [13.805, 16.684, 15.521], [17.037, 22.676, 15.56], [13.174, 20.652, 15.66], [12.538, 14.42, 19.18], [8.982, 12.41, 19.239], [12.67, 10.41, 19.141], [12.189, 18.469, 19.133], [15.931, 16.493, 19.207], [12.006, 22.548, 19.167], [15.71, 20.524, 19.144], [14.689, 14.187, 22.724], [11.189, 12.166, 22.724], [7.689, 10.144, 22.724], [14.472, 18.23, 22.724], [10.972, 16.208, 22.724], [14.255, 22.272, 22.724], [10.755, 20.251, 22.724], [9.878, 14.187, 26.226], [13.595, 12.166, 26.226], [10.095, 10.144, 26.226], [9.661, 18.23, 26.226], [13.378, 16.208, 26.226], [16.661, 22.272, 26.226], [13.161, 20.251, 26.226]]}, "work_of_adhesion_is_capped": "The calculated work to part is larger than the metal's own work of cohesion, so the work of adhesion is the latter. The work to part is the interface's, and a margin of under about 0.1 J/m² doesn't settle which would break first.", "run_times": ["search of a film's placings with PET-MAD (100 atoms): 199 s on 16 vCPUs (AMD EPYC).", "r²SCAN+rVV10 relaxation of a slab, 5 runs (28 to 100 atoms): 29 to 593 s each on 16 vCPUs (AMD EPYC, Intel Xeon)."]}